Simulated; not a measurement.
{"material": "amorphous Nb₂O₅", "defect": "interstitial Li", "method": "These results are calculated by density functional theory, in the hybrid HSE06 unless a key names another functional. The film is modelled by 6 periodic cells, with no surface, which were chosen from 8 for a low energy and a wide gap. First the learned potential PET-MAD-S 1.6 quenched them from the melt at about 60 K/ps, with springs to keep hot anions from pairing. r²SCAN then aged each by keeping whichever of over 100 local disturbances lowered it, and r²SCAN+rVV10 relaxed it to zero stress. Plain r²SCAN then relaxed its atoms once more. Each site is a random hollow of a cell. The film only relaxes about the defect, and isn't melted or annealed with it, so an impurity that was there during growth may be bonded otherwise. The search can move the defect by a bond or more, and to another place at each charge. Our plane-wave PAW DFT code relaxed each charge at fixed volume and spin, first in r²SCAN (500 eV) from distorted starts and from the neighbouring charges' structures, and then in HSE06 (450 eV) from the best of those, at Γ. Spin–orbit coupling and zero-point motion are left out. Charged cells have Kumagai and Oba's correction, and vertical levels that of Gake et al., both in our own code, with the film's dielectric constants from perturbation theory in r²SCAN, at Γ in one to three of its cells.", "known_error": "In our tests, mostly on vacancies, H and main-group guests in oxides and nitrides, a site's thermodynamic level in HSE06 moved by 0.05 eV in VASP at the same structures (root mean square), by 0.2 in a cell four times as large, and by 0.2 with 60% more starts, which moved a mean of six sites by 0.1. Most hardly moved, and a few by 1 eV or more. Those starts moved HSE06's vertical levels by 0.4 eV, and formation energies in both HSE06 and r²SCAN by 0.2, apart from two sites in Si₃N₄. Where we compared them, HSE06's gaps of such cells lay from about 1.5 eV under measured ones (SiO₂ and AlN) to about 1 over (Nb₂O₅), so whether a level near an edge is in a real film's gap isn't settled.", "check_against_measurements": "In HSE06, eleven vertical levels in amorphous oxides were 0.9 eV from measured absorption, photoemission and detrapping energies (root mean square), which misses our bar of 0.6, though an absorption also has the attraction that these leave out. The error in a change was 1.2 eV, against 2.1 for predicting none. HSE06's thermodynamic levels in two silicate glasses failed against redox potentials in melts: under 80% of pairs were in order, and changes were worse than predicting none. A melt compensates each charge and these cells don't, and the errors follow the defect's charge, by about 1 eV for each unit.", "warnings": ["Some of these results are doubtful; see the notes after them."], "definitions": "A level is the Fermi level at which two relaxed charges are equal in energy, whatever barrier lies between them. A vertical level keeps the atoms of its first charge, and has no attraction between electron and hole. Each method's edges are its own highest filled and lowest empty levels of the same cell with nothing added. They can be tail states, and they and the film's own traps can lie on the miscoordinated atoms that a fast quench leaves. U is the level at which a charge gains an electron less that at which it loses one. It is given only at sites where every carrier is on or beside the defect, and the spin on the Li changes in both steps with no bond between anions made or broken, so its mean needn't be the difference of the mean levels. A carrier counts as spread if under about half of it lies in a sphere of 15 atoms' volume. So small a cell can't hold a shallow, hydrogen-like state. A state with no unpaired electron is spin-restricted. Each method has its own state of each charge, which is the lowest that it found, except that one with a spread carrier has to be 0.7 eV lower to count, and one with a carrier trapped elsewhere 0.5 eV. Charges that weren't tried can be lower, as the film itself can trap further carriers. A bond is any contact within 0.45 Å of the covalent radii's sum that no third atom bridges at over 80°. Formation energies have the Fermi level at the method's own valence edge, and exchange atoms with bcc Li. They leave out what the glass itself gained, where undoing the defect shows a gain. If the Li held all the change, its formal valence would be the charge. An atom's spin or share is that in its Voronoi cell.", "charges_tried": ["+1", "0"], "site": "3 of 6", "place_angstrom": [10.43, 6.28, 4.52], "the_host_cells_atoms_by_number_of_bonds_in_r2scan": {"Nb": {"5": 15, "6": 15}, "O": {"1": 1, "2": 58, "3": 16}}, "structure_before_relaxing_made_from_the_r2scan_host": {"lattice_angstrom": [[11.75, 0.633, -0.668], [0.645, 11.845, -0.125], [-0.666, -0.126, 11.288]], "positions_angstrom": {"Nb1": [1.03, 0.92, 2.02], "Nb2": [6.25, 6.37, 5.54], "Nb3": [9.47, 6.59, 7.51], "Nb4": [0.09, 5.66, 10.86], "Nb5": [8.67, 11.7, 2.58], "Nb6": [3.38, 1.25, 7.48], "Nb7": [7.67, 9.99, 5.07], "Nb8": [6.0, 10.78, 8.37], "Nb9": [1.45, 8.86, 9.73], "Nb10": [4.15, 7.57, 7.63], "Nb11": [0.58, 3.43, 3.97], "Nb12": [4.41, 10.89, 3.3], "Nb13": [10.33, 3.9, 0.17], "Nb14": [7.87, 1.0, 9.8], "Nb15": [3.02, 8.23, 1.45], "Nb16": [5.35, 5.57, 0.38], "Nb17": [8.55, 8.78, 1.17], "Nb18": [7.04, 7.08, 9.2], "Nb19": [11.42, 10.81, 0.43], "Nb20": [7.35, 1.25, 6.17], "Nb21": [3.65, 2.7, 1.83], "Nb22": [4.13, 3.24, 5.2], "Nb23": [2.99, 4.23, 8.83], "Nb24": [11.64, 7.61, 2.38], "Nb25": [9.48, 4.25, 5.51], "Nb26": [8.15, 5.89, 2.36], "Nb27": [5.71, 0.15, 0.56], "Nb28": [2.42, 10.56, 6.39], "Nb29": [11.21, 9.23, 5.81], "Nb30": [0.96, 0.78, 9.57], "O31": [3.59, 1.39, 5.61], "O32": [8.13, 5.75, 6.13], "O33": [9.82, 11.8, 10.52], "O34": [11.18, 2.21, 0.68], "O35": [1.4, 8.02, 2.43], "O36": [2.39, 2.18, 9.06], "O37": [2.99, 0.69, 2.69], "O38": [10.12, 4.75, 7.2], "O39": [0.55, 10.19, 6.32], "O40": [8.37, 9.8, 3.23], "O41": [4.38, 6.92, 1.26], "O42": [5.96, 10.76, 4.26], "O43": [0.61, 1.54, 3.81], "O44": [8.98, 5.08, 0.81], "O45": [5.41, 10.92, 1.61], "O46": [3.13, 9.54, 0.25], "O47": [1.53, 0.48, 7.44], "O48": [7.92, 1.45, 7.94], "O49": [4.5, 1.59, 0.55], "O50": [10.93, 4.51, 10.37], "O51": [11.27, 4.06, 4.86], "O52": [7.1, 8.36, 5.47], "O53": [9.52, 9.92, 5.86], "O54": [7.16, 11.25, 6.5], "O55": [5.01, 0.95, 8.31], "O56": [6.58, 4.9, 1.52], "O57": [6.75, 6.25, 3.79], "O58": [10.7, 7.01, 9.0], "O59": [3.63, 3.28, 7.21], "O60": [3.09, 8.11, 9.21], "O61": [2.89, 8.8, 6.75], "O62": [5.62, 6.55, 10.44], "O63": [-0.64, 1.27, 9.3], "O64": [8.01, 10.63, 0.9], "O65": [1.81, 2.95, 2.11], "O66": [8.24, 7.96, 7.9], "O67": [11.47, 8.71, 4.04], "O68": [10.56, 7.38, 6.26], "O69": [1.22, 10.91, 1.94], "O70": [9.6, 7.29, 2.31], "O71": [5.97, 2.27, 5.8], "O72": [6.38, 1.14, 10.79], "O73": [8.73, 2.6, 5.62], "O74": [1.8, 1.0, 0.18], "O75": [5.57, 8.88, 8.31], "O76": [5.22, 10.97, 10.11], "O77": [4.25, 11.04, 7.22], "O78": [11.06, 4.28, 2.01], "O79": [1.36, 7.1, 11.11], "O80": [8.55, 2.7, 10.36], "O81": [10.53, 9.32, 1.21], "O82": [6.77, 1.03, 2.1], "O83": [4.68, 2.9, 3.36], "O84": [1.67, 10.66, 9.24], "O85": [4.66, 7.4, 5.75], "O86": [0.39, 8.4, 8.26], "O87": [2.94, 10.87, 4.67], "O88": [5.23, 4.76, 5.5], "O89": [3.89, 9.15, 2.89], "O90": [11.77, 6.78, 0.6], "O91": [7.25, 7.58, 1.66], "O92": [7.82, 8.21, 10.68], "O93": [10.33, 11.96, 1.94], "O94": [0.59, 5.56, 3.88], "O95": [3.26, 5.87, 7.88], "O96": [4.34, 4.32, 10.01], "O97": [5.9, 6.48, 7.7], "O98": [8.22, 5.74, 9.12], "O99": [8.58, 12.06, 4.48], "O100": [3.9, 4.32, 1.0], "O101": [2.45, 3.8, 4.68], "O102": [8.96, 4.92, 3.73], "O103": [1.45, 4.71, 9.76], "O104": [7.69, 11.03, 9.02], "O105": [-0.15, 9.23, 11.01], "Li106": [10.43, 6.28, 4.52]}}, "gap_in_hse06_ev": 4.45, "gap_in_r2scan_ev": 3.34, "levels": [{"charges": "+1/0", "above_valence_edge_in_hse06_ev": 4.07, "below_conduction_edge_in_hse06_ev": 0.38, "above_valence_edge_in_r2scan_ev": 3.23, "notes_on_hse06": ["Here a carrier lies mainly on the film's atoms beyond the defect's first neighbours at charge 0, in a trap that the film has anyway or that the defect made."]}], "states_in_hse06": [{"charge": "+1", "unpaired_electrons": 0, "lowest_of_the_charges_tried_at_fermi_levels": "below 4.07 eV", "formation_energy_in_r2scan_ev": -4.64, "correction_included_in_hse06_ev": 0.11, "bonds_of_the_added_Li": "O at 1.90, O at 1.93, O at 2.07 Å", "unpaired_electrons_tried_in_either_method": [0], "starts": {"HSE06": 1, "r²SCAN": 6}, "largest_force_ev_per_angstrom": 0.028, "relaxed_positions_of_atoms_that_moved_over_0.15_angstrom": {"O51": [11.28, 4.29, 4.85], "Li106": [11.82, 6.28, 5.11]}}, {"charge": "0", "unpaired_electrons": 1, "carriers": "some trapped elsewhere in the film", "lowest_of_the_charges_tried_at_fermi_levels": "above 4.07 eV", "formation_energy_in_r2scan_ev": -1.42, "bonds_of_the_added_Li": "O at 1.91, O at 1.91, O at 2.00 Å", "atoms_with_most_spin": [{"atom": "Nb25", "spin": 0.59, "from_the_added_atom_angstrom": 3.2, "bonds": "O at 1.82, O at 1.96, O at 1.97, O at 2.04, O at 2.09 Å"}, {"atom": "Nb26", "spin": 0.13, "from_the_added_atom_angstrom": 4.6, "bonds": "O at 1.82, O at 1.95, O at 2.01, O at 2.03, O at 2.05, O at 2.06 Å"}], "unpaired_electrons_tried_in_either_method": [1], "starts": {"HSE06": 2, "r²SCAN": 13}, "largest_force_ev_per_angstrom": 0.05, "relaxed_positions_of_atoms_that_moved_over_0.15_angstrom": {"O51": [11.3, 4.3, 4.83], "Li106": [11.79, 6.21, 5.15]}}], "notes_on_the_results": {"warnings": ["A later check found that this learned potential's quench tends to leave Nb₂O₅ too open. We haven't tested how that affects the defects."]}}